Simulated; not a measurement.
{"formula": "CaLaNi6Pt2B2", "space_group": "P6/mmm", "property": "Bader charges", "method": {"name": "r²SCAN, with Bader's analysis of the density", "program": "our DFT code", "known_error": "In our tests on over 100 crystals, our DFT code's and VASP's mean charges of an element differed by 0.01 e in the median, and by about 0.3 e at most, in perchlorates, where our DFT code's match a calculation with all the electrons."}, "notes": ["A Bader charge is not an oxidation state: in a salt it's usually smaller, and in an alloy it also counts how the atoms share the space.", "Our own script averages the atoms' charges, and gives any maximum of the density on a bond between two like atoms of a non-metal or metalloid to those atoms.", "Electrons between the atoms, as in an electride, count as an atom's unless the density has a maximum there.", "The values leave out spin–orbit coupling."], "structure": {"cell": {"a": 5.138, "c": 7.067}, "sites": [["Ca", "1a", 0, 0, 0], ["La", "1b", 0, 0, 0.5], ["Ni", "6i", 0.5, 0, 0.3042], ["Pt", "2c", "1/3", "2/3", 0], ["B", "2d", "1/3", "2/3", 0.5]], "relaxed_in": "r²SCAN", "starting_structure": "a calculated one from the Open Quantum Materials Database"}, "values": {"mean_charges_e": {"Ca": 1.39, "La": 1.45, "Ni": -0.09, "Pt": -0.82, "B": -0.33}, "mean_basin_volumes_Å3": {"Ca": 12.6, "La": 18.8, "Ni": 12.2, "Pt": 20.6, "B": 7.8}}, "ground_state": {"method": "r²SCAN", "program": "our DFT code", "energy_above_hull_meV_per_atom": 74, "magnetic_order": "none"}, "run_times": {"this_property": ["Our DFT code, r²SCAN single point with Bader charges (12 atoms, 700 k-points): 77 s on 4 vCPUs (Intel Xeon)."]}}